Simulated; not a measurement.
{"formula": "MgHfN2", "space_group": "Pnma", "property": "elastic stiffness", "method": {"name": "r²SCAN, from the stresses under strains of about 1% with the atoms relaxed, at 0 K", "program": "dft", "known_error": "In our tests of r²SCAN on semiconductors and insulators without moments, the bulk modulus was typically 6% from the measured one (167 crystals), and the shear modulus 4%, mostly too high (57)."}, "notes": ["The constants are the independent ones, in Voigt's notation, with x along a and y in the plane of a and b.", "The first three moduli are a polycrystal's, as Hill's means of Reuss's and Voigt's bounds, and they give the sound speeds and the Debye temperature. The hydrostatic bulk modulus is a single crystal's, in the limit of zero pressure. The minimum conductivity is Cahill's estimate of what vibrations alone would carry in the same solid fully disordered, at high temperature, and isn't the crystal's.", "An elastically stable crystal can still have unstable vibrations.", "The values leave out spin–orbit coupling.", "The remaining notes are on the crystal's structure and ground state.", "The gap in r²SCAN is typically 20 to 30% too narrow, by our tests."], "caution": "Some of these results are doubtful; see the notes after them.", "values": {"bulk_modulus_GPa": 166, "shear_modulus_GPa": 81.7, "young_modulus_GPa": 211, "poisson_ratio": 0.29, "elastically_stable": true, "elastic_constants_GPa": {"C11": 228, "C12": 93.9, "C13": 147, "C22": 385, "C23": 100, "C33": 218, "C44": 143, "C55": 39.5, "C66": 135}, "density_g_per_cm3": 7.38, "hydrostatic_bulk_modulus_GPa": 164, "bulk_modulus_bounds_GPa": [164, 168], "shear_modulus_bounds_GPa": [67.1, 96.2], "universal_anisotropy_index": 2.2, "bulk_over_shear_modulus": 2.04, "young_moduli_along_x_y_z_GPa": [126, 334, 118], "linear_compressibilities_along_x_y_z_per_TPa": [2.22, 1.42, 2.43], "longitudinal_sound_speed_km_per_s": 6.11, "transverse_sound_speed_km_per_s": 3.33, "mean_sound_speed_km_per_s": 3.71, "debye_temperature_K": 470, "minimum_lattice_thermal_conductivity_W_per_m_K": 1.3}, "structure": {"cell": {"a": 6.368, "b": 4.419, "c": 7.386}, "sites": [["Mg", "4c", 0.0783, 0.25, 0.1187], ["Hf", "4c", 0.0878, 0.25, 0.6304], ["N", "4c", 0.4157, 0.25, 0.632], ["N", "4c", 0.4206, 0.25, 0.1152]], "relaxed_in": "r²SCAN", "starting_structure": "a calculated one from the Alexandria database"}, "ground_state": {"method": "r²SCAN", "program": "dft", "energy_above_hull_meV_per_atom": 49, "magnetic_order": "none"}, "notes_on_the_results": {"notes": ["The crystal is so anisotropic that its polycrystal's shear modulus, and what follows from that, is only a rough guide.", "The remaining notes are on the crystal's structure and ground state.", "The crystal lies 49 meV per atom above another structure of this formula, one built by analogy with a form of MgZrN₂, in space group I4_1/amd."]}, "run_times": {"this_property": ["r²SCAN relaxation in a fixed cell for the elastic constants, 6 runs (16 atoms, 90 k-points): from 14 s (5 steps) to 17 s (4 steps) on 16 vCPUs (AMD EPYC), summing to 90 s."]}}